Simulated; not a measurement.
{"formula": "MgPd3Au2", "space_group": "P-62m", "property": "electric field gradients and quadrupole couplings", "method": {"name": "r²SCAN", "program": "our DFT code", "known_error": "These runs use's own PAW data, which differ from the ground state's."}, "notes": ["The gradients are for atoms at rest. Vzz is the tensor's principal value of largest size. A coupling is the size of eQVzz/h, for the isotope's tabulated quadrupole moment Q (Stone, IAEA, INDC(NDS)-0833, 2021).", "Spin–orbit coupling is left out, which can move the gradients at and beside Au. In our tests it moved some heavy elements' by next to nothing, and Bi's in Bi₂Se₃ by over half."], "caution": "Some of these results are doubtful; see the notes after them.", "structure": {"cell": {"a": 4.918, "c": 4.581}, "sites": [["Mg", "1a", 0, 0, 0], ["Pd", "3g", 0.3367, 0, 0.5], ["Au", "2c", "1/3", "2/3", 0]], "relaxed_in": "r²SCAN", "starting_structure": "a calculated one, made by putting other elements into a structure from the Materials Project or the Crystallography Open Database and relaxing it with the learned potential PET-OMat"}, "values": {"sites": {"Mg": {"Vzz_1e21_V_per_m2": -0.27, "asymmetry": 0.0, "isotope": "25Mg", "quadrupole_coupling_size_MHz": 1.29, "highest_NQR_line_MHz": 0.386}, "Pd": {"Vzz_1e21_V_per_m2": 1.08, "asymmetry": 0.12, "isotope": "105Pd", "quadrupole_coupling_size_MHz": 17.3, "highest_NQR_line_MHz": 5.17}, "Au": {"Vzz_1e21_V_per_m2": -10.8, "asymmetry": 0.0, "Vzz_axis": "along c", "isotope": "197Au", "quadrupole_coupling_size_MHz": 143, "highest_NQR_line_MHz": 71.4}}}, "ground_state": {"method": "r²SCAN", "program": "our DFT code", "energy_above_hull_meV_per_atom": 53, "magnetic_order": "none"}, "notes_on_the_results": {"notes": ["By Löwdin's projections in our DFT code, Au's d orbitals hold 9.78 electrons, and dxy + dx²−y² − (dxz + dyz)/2 − dz² is +0.01, with z along the axis of Vzz. These counts move charge from anions to cations, so they compare only between sites with like neighbours, and to about 0.03 electron. A positive imbalance makes Vzz more positive, but uneven p orbitals, which aren't counted, often outweigh it.", "The gradient at Pd is what is left of large parts that cancel. In our repeats of gradients over 0.3 × 10²¹ V/m² that passed our other checks, our DFT code's and VASP's sizes differed by over a quarter at 3 of 36 sites of Pd.", "The gradient at Au is less sure than the known error says. Those of linear gold(I) were 11 to 38% too small, and those of square-planar gold(III) up to 1.9 mm/s off, most of all where the measured one is near zero.", "At Mg and Pd, a coarser mesh of k-points may change the gradient by up to a quarter, or by 0.04 × 10²¹ V/m² where it is small.", "The remaining notes are on the crystal's structure and ground state.", "The crystal lies 53 meV per atom above another structure of this formula, one built by analogy with a form of Pd₃Au₂Cd, in space group Cmmm."]}, "run_times": {"this_property": ["Our DFT code, r²SCAN single point with electric field gradients (6 atoms, 5,202 k-points): 45 s on 4 vCPUs (Intel Xeon).", "Our DFT code, r²SCAN single point with electric field gradients on a coarser k-mesh as a check (6 atoms, 2,366 k-points): 31 s on 4 vCPUs (Intel Xeon).", "Our DFT code, r²SCAN single point (6 atoms, 1,100 k-points): 20 s on 4 vCPUs (AMD EPYC).", "Together these used 6.4 vCPU-minutes."]}}